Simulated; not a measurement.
{"material": "amorphous Pr₀.₆Zr₀.₄O₁.₀₃N₀.₄₄ on 4H-SiC", "family": "amorphous insulators on GaN and silicon carbide", "design": {"channel": "4H-SiC", "host": "Pr", "guest": "Zr", "share": 0.4, "nitrogen": 0.3}, "what": "one cell of amorphous Pr₀.₆Zr₀.₄O₁.₀₃N₀.₄₄", "formula": "Pr24Zr16N18O41", "method": "Quenched from the melt with the learned potential PET-MAD, which also gave the vibrations, and relaxed with its cell in r²SCAN (our DFT code). The gap with vibrations is from one snapshot, so its difference from the gap at rest is noisy. A gap is at Γ. It passes over one filled level for every 20 anions, and up to as many empty ones that are spread over fewer than ten atoms. The optical permittivity is from r²SCAN in VASP.", "check_against_measurements": {"summary": "Barriers for holes were compared with 18 photoemission values from three groups, mostly of simple oxides on GaN. A change of insulator within one group's values was 0.63 eV off, against 1.03 eV for predicting no change, but among the metal oxides alone it was hardly better than predicting no change. Barriers for electrons failed the same check (1.6 eV off, no better than no change), and oxynitrides, the interface's own dipole and the other properties are unchecked.", "properties": {"barrier for holes": {"bar": "missed, with an error in a change of 0.63 eV, where 0.5 was allowed and predicting no change gives 1.03", "least_change_taken_as_resolved": "0.65 eV"}}, "failed": {"barrier for electrons": "an error in a change of 1.63 eV, against a bar of 0.50 and 1.60 for predicting no change"}}, "known_limit": "Against 12 measured cases on GaN and SiC, ten of this method's conduction edges were within about 0.8 eV, as often high as low. MgO's was about 3 eV too low, and that of an oxide of Al and Ti 1.5 eV too high. So a change in the barrier for electrons between insulators was no better than predicting none. Where our DFT code holds a lanthanide's 4f shell in the core, it uses pslibrary's PAW files with an added f projector. That projector was set by agreement with VASP, so a repeat in VASP isn't wholly independent.", "caveats": ["The learned potential treated Pr as La. DFT has Pr with its 4f shell in the core, so the edges leave out any 4f levels.", "By our own rule, a cell is partly crystallised if its cations' strongest Bragg peak is over half a perfect crystal's. Glassy ones have 0.15 to 0.4 of it, and some lie between.", "The hybrid's gaps of these glasses can miss those of real films by about 2 eV either way. Silica's is 9.9 eV against a measured 8.9 (Afanas'ev and Stesmans, 2000), and MgO's barriers on GaN are 2.3 eV for holes and 0.1 for electrons, against a measured 1.2 and 2.8 (Supardan and colleagues, 2019)."], "quench_ps": 13.8, "partly_crystallised": false, "density_g_cm3": 6.136, "optical_permittivity_zz": 5.292, "gap_ev": {"r2scan": 2.832, "hse06": 3.596, "dielectric_dependent_pbe0": 3.871, "dielectric_dependent_pbe0_with_vibrations": 3.678}, "cations": {"Pr": {"anions_around": 6.583, "median_bond_angstrom": 2.53}, "Zr": {"anions_around": 5.812, "median_bond_angstrom": 2.124}}, "largest_force_left_ev_angstrom": 0.042, "structure_from_learned_potential": {"lattice_angstrom": [[11.708, 0.0, 0.0], [0.0, 11.708, 0.0], [0.0, 0.0, 11.708]], "sites_fractional": [["O", 0.6864, 0.7643, 0.4555], ["Pr", 0.9691, 0.8959, 0.2573], ["Pr", 0.6028, 0.3126, 0.6711], ["Pr", 0.1753, 0.0551, 0.4385], ["O", 0.5673, 0.7433, 0.7621], ["N", 0.6765, 0.4962, 0.7906], ["O", 0.8117, 0.9715, 0.3961], ["Pr", 0.0083, 0.442, 0.5084], ["Pr", 0.0892, 0.0986, 0.0834], ["Zr", 0.534, 0.6828, 0.1171], ["O", 0.6835, 0.5859, 0.1123], ["N", 0.1391, 0.352, 0.6547], ["Pr", 0.3275, 0.7712, 0.2854], ["Zr", 0.4494, 0.1387, 0.8181], ["O", 0.2603, 0.1547, 0.8084], ["O", 0.6077, 0.8142, 0.0122], ["O", 0.4668, 0.3416, 0.8465], ["O", 0.911, 0.291, 0.4127], ["Pr", 0.1552, 0.7268, 0.5099], ["N", 0.9446, 0.5513, 0.8551], ["Zr", 0.0274, 0.2669, 0.2878], ["Pr", 0.7552, 0.1735, 0.2166], ["O", 0.1815, 0.5352, 0.4324], ["O", 0.3535, 0.7501, 0.4839], ["N", 0.0421, 0.0918, 0.2852], ["Zr", 0.5039, 0.1378, 0.4579], ["O", 0.0884, 0.5899, 0.6551], ["Zr", 0.9618, 0.8784, 0.9565], ["O", 0.6655, 0.3329, 0.178], ["Pr", 0.2895, 0.3266, 0.9769], ["N", 0.4455, 0.9641, 0.813], ["O", 0.787, 0.7383, 0.6743], ["Zr", 0.6377, 0.9047, 0.3568], ["O", 0.1951, 0.9276, 0.6314], ["O", 0.5802, 0.9686, 0.522], ["N", 0.9022, 0.0046, 0.0816], ["N", 0.1774, 0.3025, 0.3814], ["Pr", 0.6678, 0.9312, 0.7309], ["O", 0.8774, 0.7575, 0.0434], ["O", 0.51, 0.8501, 0.2534], ["N", 0.4261, 0.2823, 0.3862], ["Zr", 0.1072, 0.4684, 0.7918], ["Pr", 0.84, 0.1465, 0.5299], ["O", 0.8633, 0.522, 0.6258], ["Zr", 0.8314, 0.4279, 0.7828], ["N", 0.9849, 0.4828, 0.2604], ["Pr", 0.4023, 0.8932, 0.5982], ["O", 0.6981, 0.5237, 0.4009], ["O", 0.8244, 0.2668, 0.7059], ["Pr", 0.6638, 0.6009, 0.5819], ["O", 0.6584, 0.0718, 0.0746], ["N", 0.8429, 0.9764, 0.6346], ["Zr", 0.1076, 0.2076, 0.7496], ["N", 0.2441, 0.5053, 0.8871], ["O", 0.1552, 0.8684, 0.359], ["N", 0.1291, 0.9047, 0.02], ["O", 0.4131, 0.3562, 0.1429], ["N", 0.5012, 0.6046, 0.9658], ["N", 0.1607, 0.3417, 0.1494], ["Pr", 0.6006, 0.404, 0.9974], ["N", 0.7884, 0.9207, 0.8876], ["N", 0.9929, 0.801, 0.5889], ["O", 0.7958, 0.3397, 0.9408], ["O", 0.4461, 0.1906, 0.6298], ["O", 0.9219, 0.7441, 0.3799], ["Pr", 0.8096, 0.6232, 0.274], ["Pr", 0.8206, 0.1408, 0.8816], ["Pr", 0.4614, 0.022, 0.1279], ["Zr", 0.0085, 0.9517, 0.6809], ["N", 0.3125, 0.7511, 0.8263], ["Pr", 0.2146, 0.6907, 0.9933], ["Zr", 0.8399, 0.8351, 0.5155], ["O", 0.3663, 0.025, 0.4528], ["Pr", 0.9635, 0.4117, 0.0466], ["O", 0.2002, 0.6412, 0.1869], ["Pr", 0.2265, 0.9415, 0.8398], ["O", 0.6285, 0.1397, 0.7967], ["Pr", 0.5464, 0.4322, 0.3034], ["Zr", 0.4617, 0.8012, 0.8921], ["O", 0.5845, 0.071, 0.3052], ["Pr", 0.3093, 0.372, 0.5313], ["N", 0.063, 0.3127, 0.8836], ["O", 0.0298, 0.8094, 0.8082], ["O", 0.9268, 0.2473, 0.1354], ["O", 0.485, 0.4718, 0.5999], ["O", 0.4551, 0.6069, 0.2492], ["O", 0.294, 0.1028, 0.2038], ["Zr", 0.1535, 0.4938, 0.2621], ["O", 0.3831, 0.8005, 0.0647], ["O", 0.0202, 0.0518, 0.8366], ["O", 0.7438, 0.8409, 0.2237], ["Pr", 0.4231, 0.5504, 0.7869], ["Zr", 0.7424, 0.9201, 0.0644], ["Pr", 0.7247, 0.6744, 0.9067], ["O", 0.4164, 0.1503, 0.985], ["Zr", 0.3048, 0.2655, 0.2525], ["O", 0.6547, 0.2204, 0.5002], ["O", 0.0438, 0.1116, 0.6043], ["Zr", 0.9492, 0.6756, 0.7134]]}, "structure_after_r2scan": {"lattice_angstrom": [[11.692, 0.461, 0.051], [0.461, 11.57, 0.092], [0.051, 0.092, 11.52]], "sites_fractional": [["O", 0.7004, 0.7516, 0.4378], ["Pr", 0.9929, 0.8808, 0.2715], ["Pr", 0.6046, 0.3081, 0.6696], ["Pr", 0.1884, 0.0441, 0.4365], ["O", 0.5679, 0.7335, 0.7507], ["N", 0.6618, 0.4834, 0.78], ["O", 0.8174, 0.9798, 0.3887], ["Pr", 0.9979, 0.4894, 0.4985], ["Pr", 0.091, 0.1114, 0.1011], ["Zr", 0.5305, 0.6765, 0.1189], ["O", 0.6974, 0.5964, 0.1048], ["N", 0.1291, 0.3783, 0.6428], ["Pr", 0.3285, 0.7195, 0.3227], ["Zr", 0.4479, 0.1391, 0.8114], ["O", 0.2592, 0.1728, 0.7758], ["O", 0.6045, 0.813, 0.0087], ["O", 0.462, 0.3271, 0.8493], ["O", 0.9228, 0.3175, 0.4378], ["Pr", 0.1762, 0.7383, 0.5745], ["N", 0.9171, 0.5644, 0.8571], ["Zr", 0.018, 0.2804, 0.3009], ["Pr", 0.7604, 0.1363, 0.2017], ["O", 0.1976, 0.5667, 0.4252], ["O", 0.3766, 0.7227, 0.5176], ["N", 0.035, 0.0971, 0.3001], ["Zr", 0.5036, 0.136, 0.4574], ["O", 0.0582, 0.6128, 0.6649], ["Zr", 0.9824, 0.8873, 0.9747], ["O", 0.6617, 0.3121, 0.1773], ["Pr", 0.2734, 0.3249, 0.9606], ["N", 0.4581, 0.9621, 0.8031], ["O", 0.7801, 0.7525, 0.6592], ["Zr", 0.6194, 0.8917, 0.3548], ["O", 0.2059, 0.9366, 0.6339], ["O", 0.6012, 0.9494, 0.5314], ["N", 0.8858, 0.0237, 0.0552], ["N", 0.1755, 0.3337, 0.3679], ["Pr", 0.6748, 0.9294, 0.741], ["O", 0.9289, 0.7842, 0.1035], ["O", 0.493, 0.826, 0.2624], ["N", 0.4184, 0.2789, 0.3843], ["Zr", 0.0911, 0.4859, 0.7893], ["Pr", 0.8432, 0.155, 0.5132], ["O", 0.8435, 0.5141, 0.6189], ["Zr", 0.8268, 0.4268, 0.7724], ["N", 0.9791, 0.4944, 0.2589], ["Pr", 0.4166, 0.8867, 0.6086], ["O", 0.706, 0.516, 0.4026], ["O", 0.817, 0.2677, 0.6965], ["Pr", 0.6596, 0.6037, 0.5788], ["O", 0.6459, 0.0433, 0.0649], ["N", 0.8387, 0.0052, 0.656], ["Zr", 0.1017, 0.2271, 0.7286], ["N", 0.2353, 0.5156, 0.8743], ["O", 0.17, 0.853, 0.3799], ["N", 0.1415, 0.9155, 0.0344], ["O", 0.4101, 0.3289, 0.1153], ["N", 0.4974, 0.5986, 0.9666], ["N", 0.1543, 0.3407, 0.1364], ["Pr", 0.5845, 0.3894, 0.0027], ["N", 0.8161, 0.8346, 0.8858], ["N", 0.989, 0.8245, 0.5933], ["O", 0.7905, 0.3342, 0.9397], ["O", 0.4584, 0.1787, 0.6318], ["O", 0.9264, 0.7395, 0.3909], ["Pr", 0.8032, 0.6347, 0.2791], ["Pr", 0.8242, 0.1466, 0.8723], ["Pr", 0.4507, 0.9995, 0.1242], ["Zr", 0.0108, 0.972, 0.6805], ["N", 0.3185, 0.7579, 0.8061], ["Pr", 0.2258, 0.698, 0.9904], ["Zr", 0.8358, 0.8459, 0.5128], ["O", 0.3841, 0.0165, 0.454], ["Pr", 0.9485, 0.4154, 0.0463], ["O", 0.215, 0.633, 0.1799], ["Pr", 0.2341, 0.9704, 0.8528], ["O", 0.6297, 0.1351, 0.8082], ["Pr", 0.5744, 0.4035, 0.3299], ["Zr", 0.4617, 0.7978, 0.8828], ["O", 0.5764, 0.0594, 0.3], ["Pr", 0.2989, 0.3946, 0.5179], ["N", 0.0509, 0.3256, 0.8723], ["O", 0.055, 0.8243, 0.8159], ["O", 0.9218, 0.2541, 0.1515], ["O", 0.4848, 0.4665, 0.5906], ["O", 0.4748, 0.5762, 0.2471], ["O", 0.2883, 0.0995, 0.2204], ["Zr", 0.1479, 0.4941, 0.255], ["O", 0.3864, 0.8049, 0.0544], ["O", 0.0304, 0.0663, 0.8338], ["O", 0.7303, 0.8414, 0.222], ["Pr", 0.422, 0.5507, 0.7785], ["Zr", 0.7488, 0.8932, 0.056], ["Pr", 0.7103, 0.6509, 0.9033], ["O", 0.3552, 0.1104, 0.9693], ["Zr", 0.308, 0.266, 0.2422], ["O", 0.6505, 0.2313, 0.4784], ["O", 0.0461, 0.122, 0.589], ["Zr", 0.9303, 0.7235, 0.7488]]}, "run_times": ["r²SCAN and HSE06 on the channel's crystal in our DFT code (8 atoms): 8 s on 16 vCPUs (Intel Xeon).", "melt, quench and vibrations of the glass with PET-MAD, 6 runs (99 atoms): 1,447 to 1,537 s each on 4 vCPUs (AMD EPYC).", "r²SCAN relaxation of the glass in our DFT code, 6 runs (99 atoms): 322 to 1,583 s each on 16 vCPUs (Intel Xeon).", "levels of the glass in our DFT code, once with HSE06 and twice with dielectric-dependent PBE0, 6 runs (99 atoms): 261 to 982 s each on 16 vCPUs (AMD EPYC, Intel Xeon).", "melt and quench of the insulator on the channel with PET-MAD, 10 runs (270 atoms): 1,087 to 1,876 s each on 16 vCPUs (AMD EPYC).", "r²SCAN relaxation of the stack in our DFT code, 10 runs (366 atoms): 332 to 1,128 s each on 16 vCPUs (AMD EPYC, Intel Xeon)."]}